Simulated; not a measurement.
{"material": "ScNi₂ on GaP(001)", "family": "metallic compounds on III–V and II–VI semiconductors", "design": {"semiconductor": "GaP", "face": "(001)", "contact": "ScNi2"}, "name": "ScNi₂ on GaP(001)", "semiconductor": "GaP", "semiconductor_face": "(001)", "contact": "ScNi2", "contact_structure": "relaxed from COD 1522484", "contact_space_group": "Fd-3m", "spin": "none, so any magnetic order is left out", "terminating_element": null, "segregated_element": null, "method": "Periodic cells of alternating semiconductor and contact, each with two interfaces and its own orientation of the contact, which takes the strain. The learned potential PET-MAD chose each cell's endings and arrangement. Our DFT code then relaxed all but the semiconductor's middle in r²SCAN (PAW, 480 eV). A barrier joins r²SCAN's Fermi level to the bulk's HSE06 band edges through the electrostatic potential in that middle, with spin–orbit coupling in the valence edge. It and the interface energy are means of the cell's two interfaces. The interface energy is against the bulk semiconductor and the strained contact, whose strain energy is the learned potential's, at the chemical potentials given, which are in the middle of any range that is left free, and against the pure element for any added atoms. That with no reservoir has each cell at the potentials that favour it least, of those that the two crystals allow. A relaxation has settled once its forces are under 0.12 eV/Å and the next step promises under 0.03 eV, or once they are under 0.35 eV/Å and two steps have gained under 0.03 eV.", "check_against_measurements": {"summary": "This method failed its comparison with measurements on such contacts. Against 47 published barriers of cleanly laid contacts on III–V crystals, nearly all pure metals and two on an antimony-covered face, it was 0.30 eV off (root mean square), and 0.19 eV too low on average. The difference between two contacts on one crystal was 0.22 eV off, which is worse than the 0.17 eV of predicting none, though the difference between two semiconductors under one metal did beat that. These compounds, the ordered alloys and interface energies are unchecked. So these values are this method's, and aren't known to be a real contact's.", "properties": {}}, "notes": ["every interface is clean and at 0 K; the search lets the outer 3 to 4 Å of each crystal mix, which for a reactive metal can take up most or all of the contact, as that may be only 11 Å thick", "the search is short and can miss the lowest arrangement, and the barriers have no image lowering or band bending", "the k-mesh is shifted to leave out the zone's centre, so states at a band's very edge aren't sampled; a negative barrier means that the Fermi level lies in the band, and its size is rough", "VASP supplied the band edges' small steps from the k-mesh to the true extrema, and the spin–orbit shift"], "caution": "Some of these results are doubtful; see the notes after them.", "electron_barrier_eV": 1.02, "hole_barrier_eV": 1.22, "hse06_band_gap_eV": 2.23, "interface_energy_J_per_m2": 0.01, "interface_energy_with_no_reservoir_J_per_m2": 0.55, "values_are": "means over the cells", "cells_without_a_result": 0, "barrier_standard_error_eV": 0.14, "barrier_standard_error_is": "from the 0.14 eV by which such a contact's cells usually scatter", "chemical_potentials_against_the_elements_eV": {"Ga": -0.53, "P": -0.53, "Sc": -0.75, "Ni": -0.38}, "cells": [{"contact_face": "(100)", "contact_strains_percent": [0.7, 0.7], "area_angstrom2": 118.8, "formula": "Ga64Ni66P72Sc38", "electron_barrier_eV": 1.02, "hole_barrier_eV": 1.22, "interface_energy_J_per_m2": 0.01, "depth_of_the_deepest_atom_whose_bonding_differs_from_the_bulks_angstrom": 4.1, "k_mesh": [4, 4, 1], "largest_force_eV_per_angstrom": 0.102, "relaxation_settled": true, "thickest_mixed_layer_angstrom": 2.7, "contact_atoms": 104, "contact_atoms_over_3.6_angstrom_from_the_semiconductors": 49, "structure_from_the_learned_potential": {"lattice_angstrom": [[7.707, 7.707, 0.0], [-7.707, 7.707, 0.0], [-0.528, 0.992, 34.933]], "species": ["Sc", "Sc", "Sc", "Sc", "Sc", "Ni", "Ni", "Ni", "Ni", "Ni", "Ni", "Ni", "Ni", "Ni", "Ni", "Sc", "Sc", "Sc", "Sc", "Sc", "P", "P", "Ni", "P", "Ni", "P", "Ni", "P", "Ni", "Ni", "P", "P", "P", "Ni", "Sc", "Sc", "Ga", "Ga", "Ga", "Ga", "Ga", "Ga", "Ga", "Ga", "P", "P", "P", "P", "P", "P", "P", "P", "Ga", "Ga", "Ga", "Ga", "Ga", "Ga", "Ga", "Ga", "P", "P", "P", "P", "P", "P", "P", "P", "Ga", "Ga", "Ga", "Ga", "Ga", "Ga", "Ga", "Ga", "P", "P", "P", "P", "P", "P", "P", "P", "Ga", "Ga", "Ga", "Ga", "Ga", "Ga", "Ga", "Ga", "P", "P", "P", "P", "P", "P", "P", "P", "Ga", "Ga", "Ga", "Ga", "Ga", "Ga", "Ga", "Ga", "P", "P", "P", "P", "P", "P", "P", "P", "Ga", "Ga", "Ga", "Ga", "Ga", "Ga", "Ga", "Ga", "P", "P", "P", "P", "P", "P", "P", "P", "Ga", "Ga", "Ga", "Ga", "Ga", "Ga", "Ga", "Ga", "P", "P", "P", "P", "P", "P", "P", "P", "Ga", "Ga", "Ga", "Ga", "Ga", "Ga", "Ga", "Sc", "Ga", "Sc", "Sc", "P", "P", "P", "P", "Ni", "P", "Sc", "Sc", "Sc", "P", "P", "Ni", "Ni", "Ni", "Ni", "Ni", "Ni", "Ni", "P", "Ni", "Ni", "Sc", "Sc", "Sc", "Sc", "Sc", "Ni", "Ni", "Ni", "Ni", "Ni", "Ni", "Ni", "Ni", "Ni", "Ni", "Sc", "Sc", "Sc", "Sc", "Sc", "Ni", "Ni", "Ni", "Ni", "Ni", "Ni", "Ni", "Ni", "Ni", "Ni", "Sc", "Sc", "Sc", "Sc", "Sc", "Ni", "Ni", "Ni", "Ni", "Ni", "Ni", "Ni", "Ni", "Ni", "Ni", "Sc", "Sc", "Sc", "Sc", "Sc", "Ni", "Ni", "Ni", "Ni", "Ni", "Ni", "Ni", "Ni", "Ni", "Ni"], "cartesian_positions_angstrom": [[-6.087, 7.668, -13.833], [4.724, 9.2, -13.753], [3.122, 4.552, -13.772], [-1.327, 6.164, -13.633], [0.034, 10.58, -13.678], [6.596, 7.341, -13.092], [-0.218, 1.812, -13.027], [1.961, 8.637, -13.019], [-2.672, 10.342, -12.913], [1.22, 6.326, -13.057], [2.713, 10.945, -12.692], [-4.124, 5.566, -12.654], [0.6, 4.032, -12.692], [-1.922, 12.787, -12.794], [-3.342, 7.925, -12.657], [-1.905, 3.761, -11.985], [0.728, 13.087, -12.073], [-5.059, 9.811, -11.755], [3.974, 6.998, -11.771], [-0.881, 8.555, -11.42], [-3.408, 11.885, -11.397], [-5.138, 7.136, -11.386], [-7.144, 7.964, -11.313], [-2.41, 6.213, -11.086], [-0.202, 5.738, -10.911], [0.834, 10.806, -11.056], [6.068, 8.853, -11.142], [4.148, 9.779, -11.011], [-1.28, 11.148, -11.102], [2.297, 5.061, -11.151], [6.419, 6.614, -10.97], [0.236, 2.542, -10.859], [1.458, 7.162, -11.085], [2.133, 9.172, -10.724], [3.093, 12.013, -10.192], [-3.822, 7.626, -9.262], [2.136, 2.149, -8.966], [-2.488, 10.041, -9.371], [-1.288, 5.749, -8.781], [-1.712, 1.884, -8.941], [1.246, 13.664, -8.902], [1.378, 5.699, -8.906], [-1.251, 13.564, -8.706], [1.926, 9.55, -8.536], [-1.876, 7.739, -7.563], [1.988, 11.624, -7.512], [-5.796, 7.842, -7.509], [-1.934, 3.808, -7.586], [-1.958, 11.594, -7.614], [5.797, 7.746, -7.475], [1.89, 3.9, -7.476], [1.876, 7.554, -7.431], [7.687, 7.736, -6.09], [-0.031, 3.836, -6.124], [-3.826, 3.847, -6.121], [-3.815, 7.7, -6.117], [-3.84, 11.596, -6.16], [3.858, 7.696, -6.11], [-0.022, 7.711, -6.077], [-0.034, 11.54, -6.178], [0.0, 1.927, -4.769], [0.0, 5.781, -4.769], [-3.854, 5.781, -4.769], [-3.854, 9.634, -4.769], [3.854, 5.781, -4.769], [3.854, 9.634, -4.769], [0.0, 9.634, -4.769], [0.0, 13.488, -4.769], [1.927, 13.488, -3.406], [1.927, 1.927, -3.406], [-1.927, 1.927, -3.406], [-1.927, 5.781, -3.406], [-1.927, 9.634, -3.406], [5.781, 5.781, -3.406], [1.927, 5.781, -3.406], [1.927, 9.634, -3.406], [-5.781, 7.708, -2.044], [1.927, 3.854, -2.044], [-1.927, 3.854, -2.044], [-1.927, 7.708, -2.044], [-1.927, 11.561, -2.044], [5.781, 7.708, -2.044], [1.927, 7.708, -2.044], [1.927, 11.561, -2.044], [-3.854, 3.854, -0.681], [-3.854, 7.708, -0.681], [7.708, 7.708, -0.681], [0.0, 3.854, -0.681], [0.0, 7.708, -0.681], [0.0, 11.561, -0.681], [-3.854, 11.561, -0.681], [3.854, 7.708, -0.681], [-3.854, 5.781, 0.681], [-3.854, 9.634, 0.681], [0.0, 1.927, 0.681], [0.0, 5.781, 0.681], [0.0, 9.634, 0.681], [0.0, 13.488, 0.681], [3.854, 5.781, 0.681], [3.854, 9.634, 0.681], [-1.927, 1.927, 2.044], [-1.927, 5.781, 2.044], [-5.781, 5.781, 2.044], [-5.781, 9.634, 2.044], [1.927, 5.781, 2.044], [1.927, 9.634, 2.044], [-1.927, 9.634, 2.044], [-1.927, 13.488, 2.044], [-1.927, 3.854, 3.406], [-1.927, 7.708, 3.406], [-5.781, 7.708, 3.406], [1.927, 3.854, 3.406], [1.927, 7.708, 3.406], [1.927, 11.561, 3.406], [-1.927, 11.561, 3.406], [5.781, 7.708, 3.406], [7.708, 7.708, 4.769], [0.0, 3.854, 4.769], [3.854, 11.561, 4.769], [-3.854, 7.708, 4.769], [-3.854, 11.561, 4.769], [3.854, 7.708, 4.769], [0.0, 7.708, 4.769], [0.0, 11.561, 4.769], [-0.022, 1.884, 6.106], [-0.072, 5.795, 6.164], [-3.866, 5.795, 6.179], [-3.792, 9.624, 6.118], [3.829, 5.795, 6.14], [3.823, 9.632, 6.14], [0.056, 9.637, 6.122], [0.048, 13.499, 6.148], [-5.763, 9.574, 7.364], [5.803, 5.891, 7.424], [5.755, 9.55, 7.45], [1.866, 5.836, 7.485], [-1.837, 9.612, 7.474], [1.929, 9.583, 7.558], [-1.986, 5.892, 7.597], [-5.759, 5.777, 7.574], [1.822, 3.771, 8.668], [-1.855, 11.661, 8.709], [-2.014, 3.778, 8.762], [1.855, 7.679, 8.934], [5.797, 7.692, 8.951], [-5.655, 7.761, 8.956], [1.902, 11.529, 9.049], [-1.784, 7.843, 9.066], [-3.828, 11.36, 9.828], [-0.138, 3.7, 10.133], [-3.623, 8.826, 10.137], [3.926, 10.988, 10.25], [3.766, 7.337, 10.244], [-0.137, 11.858, 10.293], [0.076, 0.419, 10.235], [0.176, 8.096, 10.926], [-1.164, 5.832, 11.272], [1.922, 2.517, 11.329], [-5.024, 6.555, 11.456], [3.123, 5.257, 11.489], [0.092, 13.83, 11.74], [-3.134, 4.778, 11.926], [3.721, 9.002, 11.964], [0.909, 4.945, 12.068], [-0.778, 10.33, 12.055], [-1.23, 1.587, 12.544], [1.814, 10.914, 12.621], [-2.36, 12.534, 12.596], [-4.098, 8.613, 12.635], [0.414, 6.808, 13.292], [-1.597, 4.216, 13.394], [2.22, 8.303, 13.486], [-2.408, 9.82, 13.519], [4.549, 7.55, 13.552], [-0.861, 14.46, 13.589], [1.342, 13.433, 13.584], [-0.081, 8.97, 13.617], [0.696, 3.32, 13.636], [2.953, 2.843, 13.695], [-4.084, 4.998, 13.762], [-2.294, 7.067, 13.87], [2.654, 5.485, 14.176], [-6.355, 8.429, 14.227], [4.202, 10.159, 14.449], [-0.428, 11.547, 14.601], [0.007, 5.156, 14.995], [5.299, 5.908, 15.196], [6.127, 8.224, 15.251], [-0.764, 2.767, 15.203], [-3.108, 11.314, 15.266], [1.486, 9.757, 15.312], [-3.852, 8.957, 15.289], [-4.775, 6.607, 15.327], [2.126, 12.042, 15.364], [0.773, 7.463, 15.351], [-2.664, 4.821, 16.05], [3.387, 7.781, 16.051], [1.919, 3.179, 16.113], [0.296, 14.029, 16.134], [-1.275, 9.163, 16.079], [-1.59, 12.092, 16.983], [-3.149, 7.372, 16.925], [3.034, 10.546, 16.986], [1.494, 5.815, 16.917], [-0.052, 1.255, 16.957], [0.673, 11.226, 17.062], [-0.817, 6.59, 16.933], [5.346, 9.814, 16.919], [3.814, 5.116, 16.932], [-5.449, 8.221, 16.957], [-0.407, 3.96, 17.723], [5.691, 7.046, 17.791], [-3.5, 10.094, 17.836], [-5.057, 5.503, 17.808], [1.107, 8.605, 17.824], [-0.044, 12.799, 18.721], [-1.642, 8.18, 18.64], [-3.131, 3.596, 18.694], [3.025, 6.647, 18.591], [1.498, 2.033, 18.651], [-0.919, 10.516, 18.699], [-2.397, 5.886, 18.684], [3.814, 8.979, 18.606], [2.328, 4.314, 18.652], [-6.958, 7.402, 18.679], [1.867, 10.923, 19.538], [0.298, 6.223, 19.433], [-1.227, 1.692, 19.424], [-2.753, 12.461, 19.546], [-4.244, 7.763, 19.581], [-4.676, 10.432, 20.407], [1.512, 13.567, 20.453], [-0.053, 8.923, 20.255], [-1.542, 4.42, 20.372], [4.554, 7.439, 20.274], [-2.355, 9.678, 20.493], [-3.889, 5.111, 20.483], [2.267, 8.184, 20.266], [0.759, 3.634, 20.31], [-0.84, 14.348, 20.344]]}, "structure_relaxed_in_r2scan": {"lattice_angstrom": [[7.707, 7.707, 0.0], [-7.707, 7.707, 0.0], [-0.542, 0.97, 34.93]], "species": ["Sc", "Sc", "Sc", "Sc", "Sc", "Ni", "Ni", "Ni", "Ni", "Ni", "Ni", "Ni", "Ni", "Ni", "Ni", "Sc", "Sc", "Sc", "Sc", "Sc", "P", "P", "Ni", "P", "Ni", "P", "Ni", "P", "Ni", "Ni", "P", "P", "P", "Ni", "Sc", "Sc", "Ga", "Ga", "Ga", "Ga", "Ga", "Ga", "Ga", "Ga", "P", "P", "P", "P", "P", "P", "P", "P", "Ga", "Ga", "Ga", "Ga", "Ga", "Ga", "Ga", "Ga", "P", "P", "P", "P", "P", "P", "P", "P", "Ga", "Ga", "Ga", "Ga", "Ga", "Ga", "Ga", "Ga", "P", "P", "P", "P", "P", "P", "P", "P", "Ga", "Ga", "Ga", "Ga", "Ga", "Ga", "Ga", "Ga", "P", "P", "P", "P", "P", "P", "P", "P", "Ga", "Ga", "Ga", "Ga", "Ga", "Ga", "Ga", "Ga", "P", "P", "P", "P", "P", "P", "P", "P", "Ga", "Ga", "Ga", "Ga", "Ga", "Ga", "Ga", "Ga", "P", "P", "P", "P", "P", "P", "P", "P", "Ga", "Ga", "Ga", "Ga", "Ga", "Ga", "Ga", "Ga", "P", "P", "P", "P", "P", "P", "P", "P", "Ga", "Ga", "Ga", "Ga", "Ga", "Ga", "Ga", "Sc", "Ga", "Sc", "Sc", "P", "P", "P", "P", "Ni", "P", "Sc", "Sc", "Sc", "P", "P", "Ni", "Ni", "Ni", "Ni", "Ni", "Ni", "Ni", "P", "Ni", "Ni", "Sc", "Sc", "Sc", "Sc", "Sc", "Ni", "Ni", "Ni", "Ni", "Ni", "Ni", "Ni", "Ni", "Ni", "Ni", "Sc", "Sc", "Sc", "Sc", "Sc", "Ni", "Ni", "Ni", "Ni", "Ni", "Ni", "Ni", "Ni", "Ni", "Ni", "Sc", "Sc", "Sc", "Sc", "Sc", "Ni", "Ni", "Ni", "Ni", "Ni", "Ni", "Ni", "Ni", "Ni", "Ni", "Sc", "Sc", "Sc", "Sc", "Sc", "Ni", "Ni", "Ni", "Ni", "Ni", "Ni", "Ni", "Ni", "Ni", "Ni"], "cartesian_positions_angstrom": [[-6.092, 7.712, -13.858], [4.758, 9.184, -13.803], [3.133, 4.58, -13.793], [-1.322, 6.176, -13.652], [0.05, 10.626, -13.721], [6.64, 7.359, -13.093], [-0.22, 1.828, -13.038], [1.998, 8.698, -13.024], [-2.626, 10.383, -12.915], [1.233, 6.343, -13.04], [2.754, 10.952, -12.659], [-4.099, 5.584, -12.645], [0.62, 4.054, -12.684], [-1.899, 12.796, -12.772], [-3.313, 7.958, -12.703], [-1.928, 3.767, -12.026], [0.781, 13.1, -12.06], [-5.081, 9.857, -11.784], [3.998, 7.01, -11.794], [-0.848, 8.545, -11.491], [-3.412, 11.884, -11.414], [-5.09, 7.224, -11.492], [-7.127, 7.953, -11.324], [-2.415, 6.214, -11.096], [-0.231, 5.757, -10.899], [0.827, 10.762, -11.092], [6.051, 8.858, -11.166], [4.132, 9.75, -11.078], [-1.26, 11.161, -11.062], [2.328, 5.064, -11.136], [6.413, 6.571, -10.972], [0.216, 2.55, -10.889], [1.477, 7.125, -11.073], [2.131, 9.151, -10.724], [3.089, 11.943, -10.152], [-3.864, 7.596, -9.306], [2.145, 2.13, -8.986], [-2.443, 9.989, -9.346], [-1.299, 5.749, -8.782], [-1.692, 1.864, -8.95], [1.298, 13.622, -8.849], [1.404, 5.702, -8.927], [-1.211, 13.558, -8.706], [1.98, 9.558, -8.534], [-1.899, 7.738, -7.57], [1.963, 11.61, -7.463], [-5.8, 7.838, -7.481], [-1.95, 3.803, -7.601], [-1.966, 11.59, -7.61], [5.792, 7.731, -7.468], [1.88, 3.892, -7.49], [1.881, 7.549, -7.431], [7.684, 7.735, -6.098], [-0.035, 3.831, -6.139], [-3.822, 3.848, -6.122], [-3.826, 7.7, -6.13], [-3.851, 11.596, -6.169], [3.859, 7.69, -6.12], [-0.031, 7.716, -6.098], [-0.063, 11.537, -6.173], [0.0, 1.927, -4.769], [0.0, 5.781, -4.769], [-3.854, 5.781, -4.769], [-3.854, 9.634, -4.769], [3.854, 5.781, -4.769], [3.854, 9.634, -4.769], [0.0, 9.634, -4.769], [0.0, 13.488, -4.769], [1.927, 13.488, -3.406], [1.927, 1.927, -3.406], [-1.927, 1.927, -3.406], [-1.927, 5.781, -3.406], [-1.927, 9.634, -3.406], [5.781, 5.781, -3.406], [1.927, 5.781, -3.406], [1.927, 9.634, -3.406], [-5.781, 7.708, -2.044], [1.927, 3.854, -2.044], [-1.927, 3.854, -2.044], [-1.927, 7.708, -2.044], [-1.927, 11.561, -2.044], [5.781, 7.708, -2.044], [1.927, 7.708, -2.044], [1.927, 11.561, -2.044], [-3.854, 3.854, -0.681], [-3.854, 7.708, -0.681], [7.708, 7.708, -0.681], [0.0, 3.854, -0.681], [0.0, 7.708, -0.681], [0.0, 11.561, -0.681], [-3.854, 11.561, -0.681], [3.854, 7.708, -0.681], [-3.854, 5.781, 0.681], [-3.854, 9.634, 0.681], [0.0, 1.927, 0.681], [0.0, 5.781, 0.681], [0.0, 9.634, 0.681], [0.0, 13.488, 0.681], [3.854, 5.781, 0.681], [3.854, 9.634, 0.681], [-1.927, 1.927, 2.044], [-1.927, 5.781, 2.044], [-5.781, 5.781, 2.044], [-5.781, 9.634, 2.044], [1.927, 5.781, 2.044], [1.927, 9.634, 2.044], [-1.927, 9.634, 2.044], [-1.927, 13.488, 2.044], [-1.927, 3.854, 3.406], [-1.927, 7.708, 3.406], [-5.781, 7.708, 3.406], [1.927, 3.854, 3.406], [1.927, 7.708, 3.406], [1.927, 11.561, 3.406], [-1.927, 11.561, 3.406], [5.781, 7.708, 3.406], [7.708, 7.708, 4.769], [0.0, 3.854, 4.769], [3.854, 11.561, 4.769], [-3.854, 7.708, 4.769], [-3.854, 11.561, 4.769], [3.854, 7.708, 4.769], [0.0, 7.708, 4.769], [0.0, 11.561, 4.769], [-0.032, 1.887, 6.104], [-0.07, 5.796, 6.156], [-3.87, 5.797, 6.167], [-3.813, 9.624, 6.118], [3.832, 5.8, 6.134], [3.828, 9.625, 6.134], [0.053, 9.635, 6.112], [0.044, 13.505, 6.149], [-5.789, 9.592, 7.39], [5.801, 5.891, 7.442], [5.754, 9.537, 7.477], [1.868, 5.844, 7.487], [-1.846, 9.606, 7.464], [1.929, 9.583, 7.555], [-1.995, 5.875, 7.602], [-5.756, 5.785, 7.596], [1.799, 3.805, 8.669], [-1.877, 11.643, 8.692], [-2.018, 3.77, 8.764], [1.846, 7.686, 8.939], [5.803, 7.68, 8.982], [-5.69, 7.781, 8.981], [1.891, 11.516, 9.004], [-1.794, 7.834, 9.034], [-3.849, 11.324, 9.825], [-0.15, 3.777, 10.146], [-3.657, 8.78, 10.106], [3.901, 11.003, 10.246], [3.757, 7.331, 10.262], [-0.148, 11.771, 10.263], [0.051, 0.361, 10.378], [0.102, 8.077, 10.921], [-1.175, 5.826, 11.345], [1.872, 2.484, 11.319], [-5.112, 6.591, 11.512], [3.102, 5.204, 11.5], [0.088, 13.663, 11.754], [-3.206, 4.834, 11.895], [3.734, 8.978, 11.994], [0.898, 4.912, 12.121], [-0.777, 10.324, 12.07], [-1.198, 1.725, 12.579], [1.828, 10.913, 12.598], [-2.359, 12.517, 12.613], [-4.096, 8.651, 12.596], [0.405, 6.83, 13.28], [-1.677, 4.252, 13.4], [2.231, 8.282, 13.48], [-2.404, 9.812, 13.5], [4.57, 7.554, 13.566], [-0.826, 14.468, 13.567], [1.346, 13.424, 13.622], [-0.069, 8.99, 13.628], [0.762, 3.284, 13.659], [3.012, 2.866, 13.653], [-4.072, 4.977, 13.776], [-2.312, 7.095, 13.824], [2.666, 5.497, 14.189], [-6.339, 8.444, 14.214], [4.184, 10.148, 14.476], [-0.415, 11.533, 14.612], [0.019, 5.164, 14.915], [5.34, 5.917, 15.195], [6.168, 8.214, 15.244], [-0.77, 2.791, 15.184], [-3.075, 11.329, 15.248], [1.505, 9.749, 15.313], [-3.847, 8.982, 15.301], [-4.771, 6.61, 15.327], [2.15, 12.036, 15.37], [0.796, 7.462, 15.346], [-2.648, 4.841, 16.035], [3.392, 7.78, 16.043], [1.947, 3.176, 16.103], [0.307, 14.044, 16.118], [-1.27, 9.136, 16.064], [-1.591, 12.091, 16.987], [-3.146, 7.374, 16.923], [3.047, 10.542, 16.994], [1.511, 5.803, 16.891], [-0.031, 1.282, 16.946], [0.688, 11.233, 17.051], [-0.8, 6.586, 16.911], [5.351, 9.8, 16.908], [3.826, 5.119, 16.909], [-5.425, 8.223, 16.97], [-0.398, 3.947, 17.7], [5.702, 7.049, 17.785], [-3.478, 10.085, 17.84], [-5.046, 5.508, 17.806], [1.118, 8.634, 17.814], [-0.027, 12.812, 18.709], [-1.629, 8.183, 18.639], [-3.112, 3.605, 18.675], [3.03, 6.649, 18.587], [1.518, 2.042, 18.656], [-0.892, 10.516, 18.687], [-2.394, 5.889, 18.68], [3.817, 8.966, 18.609], [2.337, 4.314, 18.638], [-6.961, 7.402, 18.669], [1.876, 10.942, 19.526], [0.286, 6.228, 19.394], [-1.223, 1.678, 19.399], [-2.747, 12.452, 19.532], [-4.237, 7.762, 19.604], [-4.634, 10.456, 20.388], [1.527, 13.567, 20.448], [-0.032, 8.914, 20.26], [-1.52, 4.408, 20.348], [4.56, 7.423, 20.277], [-2.334, 9.696, 20.478], [-3.895, 5.098, 20.47], [2.262, 8.18, 20.275], [0.775, 3.64, 20.321], [-0.84, 14.342, 20.34]]}}], "notes_on_the_results": {"notes": ["in cell 1 the two interfaces together are rich in the semiconductor's anions, as the search could choose among a face's endings and add atoms; a real contact with fewer to draw on could have another barrier", "in its cell the two crystals have mixed, so the interface isn't abrupt: the barrier there is that of the mixed layer found, and not of the contact's own crystal and face, and the interface energy includes the heat of that reaction, as far as this thin cell and short search let it go", "the search could add or remove atoms at the chemical potentials given, as if from a reservoir, and the interface energy includes what that gained; had the two crystals been their only source, with pure elements left over, the same cells would give 0.55 J/m², or less if those elements reacted in turn"]}, "run_times": ["structure search with the learned potential PET-MAD (240 atoms): 1,577 s on 16 vCPUs (AMD EPYC).", "r²SCAN relaxation in our DFT code (240 atoms): 250 s on 60 vCPUs (AMD EPYC).", "r²SCAN single point in our DFT code (240 atoms): 2,016 s on 60 vCPUs (AMD EPYC)."]}